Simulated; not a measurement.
{"formula": "Mg5Zn4Al4", "space_group": "I4/m", "property": "orbital make-up of the electronic states", "method": {"name": "r²SCAN, with Löwdin's projections of the states", "program": "our DFT code", "known_error": "In our tests on 61 crystals, our DFT code and VASP agreed within 0.05 eV on a centre and 1 point on a share nine times in ten, but another choice of orbitals often changes a share by 10 to 60% of itself, and typically moves a centre by 0.1 eV, or by 0.3 for an early metal's d and 0.7 for a metal's p."}, "notes": ["Our DFT code projects the states on free atoms' orbitals, made orthogonal by Löwdin's method, and our own script averages over energy, so counts and shares are approximate.", "A shell's centre is the mean energy of the middle 80% of its filled states, over all its element's atoms, and its marks are the means around their 10% and 90% points. Its count includes its share of the bonds, so a formally empty shell has one too.", "In our tests against measurement (in arXiv:1505.05245 and arXiv:2007.11150), r²SCAN put the d states of Zn and Cd 1.6 to 3.2 eV too high.", "Energies are from the Fermi level, and states are counted down to −17 eV. A shell may have gaps between its marks, so its centre is a mean and needn't be a level. Weight in a distant band can pull a mark far out, and the centre too.", "Densities of states are of both spins, and are converged to about 5%, except beside narrow peaks and in dips. Those at the Fermi level are averaged over about 0.1 eV, so beside a steep edge they take in its tail."], "caution": "Some of these results are doubtful; see the notes after them.", "structure": {"cell": {"a": 10.883, "c": 3.97}, "sites": [["Mg", "2a", 0, 0, 0], ["Mg", "8h", 0.2968, 0.3683, 0], ["Zn", "8h", 0.0594, 0.2439, 0], ["Al", "8h", 0.105, 0.5805, 0]], "relaxed_in": "r²SCAN", "starting_structure": "a calculated one from the Alexandria database"}, "values": {"filled_shells": {"Zn 3d": {"electrons_per_atom": 10.0, "centre_eV": -7.87, "lower_mark_eV": -8.0, "upper_mark_eV": -7.7}, "Al 3p": {"electrons_per_atom": 2.9, "centre_eV": -3.89, "lower_mark_eV": -8.1, "upper_mark_eV": -0.8}}, "states_at_the_fermi_level_per_eV_per_atom": 0.35, "mean_states_per_eV_per_atom_in_ranges_from_the_fermi_level": {"−1.5 to 0 eV": 0.33, "−0.3 to 0 eV": 0.34, "0 to 0.3 eV": 0.37, "0 to 1.5 eV": 0.36}, "shares_at_the_fermi_level_percent": {"Al 3p": 34, "Zn 3d": 1, "the rest": 65}, "states_at_the_fermi_level_per_eV_per_atom_of_its_element": {"Zn 3d": 0.009, "Al 3p": 0.39}}, "ground_state": {"method": "r²SCAN", "program": "our DFT code", "energy_above_hull_meV_per_atom": 54, "magnetic_order": "none"}, "notes_on_the_results": {"notes": ["Within 1.5 eV of the Fermi level the density of states, per eV and atom and averaged over about 0.1 eV, is highest (0.40) at +1.10 eV. Within 1.5 eV of the Fermi level it is lowest (0.29) at −0.50 eV.", "The rest of the states lies in shells that aren't named, such as most elements' outer s, or in no orbital, as between the atoms. At the Fermi level it is so large that the named shells are a poor description. Most metals' empty p shells aren't projected on, so their neighbours' counts and shares take in part of that weight."]}, "run_times": {"this_property": ["Our DFT code, r²SCAN single point with density of states (13 atoms, 10×10×10 k-mesh, 18×18×18 k-mesh for the density of states): 61 s on 16 vCPUs (AMD EPYC)."]}}